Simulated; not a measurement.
{"formula": "Fe2Al3Si", "space_group": "Fd-3m", "property": "surface energy and work function", "of": {"face": "(1 1 0)", "terminations": ["half a plane of Fe, with 2 Al at 0.17 Å beneath it as cut", "half a plane of Fe, with Fe2Al2Si at 1.36 Å beneath it as cut"]}, "method": {"name": "r²SCAN on a slab", "program": "dft", "known_error": "In our r²SCAN tests on four faces of Fe and Ni, work functions were 0.25 to 1.0 eV too low, and Fe's mean surface energy matched measurement; other magnets' are untested."}, "notes": ["The slab was started in the crystal's magnetic order, and no other was tried at the face.", "The surface stress is rough: in our test on one face of a metal, it went from 0.8 to 1.9 N/m with the mesh and the thickness.", "The moments are sizes, for each element's outermost atoms, however deep those lie. Each is within a sphere whose radius is about 0.4 of its atom's shortest bond, so a change in that bond at the face changes the value by that alone.", "The cut leaves half of one plane on each side, and a face that ends in a whole plane can have very different values.", "The cut breaks 19.7 Fe–Al (2.47 to 2.62 Å), 9.8 Al–Al (2.78 Å), 8.6 Fe–Si (2.36 Å), 7.4 Al–Si (2.65 Å) and 3.7 Fe–Fe (2.72 Å) bonds per nm², besides 14.7 Al–Al (3.06 Å) contacts, for the two new faces together.", "The slab's two sides differ, so its energy and stress are their means, and any pair of numbers is in the order of the terminations.", "The slab is bare and stoichiometric. A learned potential (PET-OMat) chose its cut and starting positions, from which r²SCAN relaxed it, with its middle held. A reconstruction may have been missed, and no other thickness was tried.", "The remaining notes are on the crystal's structure and ground state.", "r²SCAN puts the magnetic metals Cr, Fe and Co too low in energy beside many of their compounds, so one that has been made can seem unstable, most of all where that element is among its competing phases.", "r²SCAN can give a metal moments that are too large, or that the real one lacks, and can choose the wrong order."], "structure": {"origin_choice": 2, "cell": {"a": 10.727}, "sites": [["Fe", "32e", 0.2148, 0.2148, 0.2148], ["Al", "48f", 0.4232, 0.125, 0.125], ["Si", "16c", 0, 0, 0]], "relaxed_in": "r²SCAN", "starting_structure": "a calculated one from the Materials Project", "slab": {"atoms": 72, "thickness_A": 11.4, "surface_cell": {"a": 7.58, "b": 10.73, "gamma": 90.0}}}, "values": {"mean_surface_energy_J_per_m2": 1.74, "work_function_eV": [4.36, 4.32], "mean_tensile_surface_stress_averaged_over_directions_N_per_m": 1.8, "outer_atoms_move_out_from_slab_middle_A": [{"Fe": -0.08}, {"Fe": -0.09}], "moment_within_spheres_of_topmost_atoms_μB": [{"Fe": 2.26}, {"Fe": 2.91}], "their_moment_within_spheres_in_the_crystal_μB": [{"Fe": 1.27}, {"Fe": 1.27}]}, "ground_state": {"method": "r²SCAN", "program": "dft", "energy_above_hull_meV_per_atom": 8, "magnetic_order": "antiferromagnetic"}, "notes_on_the_results": {"notes": ["Another cut of this face gives 1.7 J/m², as the mean of its two sides."]}, "run_times": {"this_property": ["The learned potential PET-OMat, first guess at the structure, which DFT may not use (24 atoms): 8 s on 4 vCPUs (AMD EPYC).", "The learned potential PET-OMat, screening and relaxations of candidate slabs, 4 runs: from 63 s (at most 96 atoms, 1 face) to 3.1 min (at most 96 atoms, 4 faces) on 16 vCPUs (AMD EPYC), summing to 6.8 min.", "r²SCAN relaxation in a fixed cell, 6 runs (spin-polarised, cell with vacuum): from 13 min (48 atoms, 25 k-points, 10 steps) to 2.0 h (96 atoms, 15 k-points, 10 steps) on 16 vCPUs, summing to 3.7 h.", "r²SCAN single point, 8 runs (spin-polarised): from 3.4 min (48 atoms, 64 k-points, cell with vacuum) to 34 min (72 atoms, 48 k-points, cell with vacuum) on 16 vCPUs, summing to 1.7 h.", "r²SCAN single point, 2 runs (spin-polarised): 18 min (96 atoms, 40 k-points, cell with vacuum) and 55 min (48 atoms, 440 k-points) on 32 vCPUs.", "Together these used 126 vCPU-hours.", "These runs were for 6 cuts of its faces together."]}}